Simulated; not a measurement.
{"formula": "TaVSe3", "space_group": "C2/m", "property": "effective masses", "method": {"name": "r²SCAN+rVV10 without spin–orbit coupling or phonons, as the bare bands' conductivity masses, averaged over each edge's carriers at 300 K", "program": "The DFT code and BoltzTraP2 26.3.1", "known_error": "We have no test on magnets, whose masses depend strongly on the functional."}, "notes": ["A carrier's mass is the harmonic mean over directions.", "The distance to the next band is the least at one k-point, among the states within 0.1 eV of the edge.", "The masses are averaged over magnetic domains.", "Spin–orbit coupling on its heavy atoms can change the masses markedly.", "The moments are held in their order, which a real crystal may have lost at 300 K. Another order, even of nearly the same energy, can halve or double a heavy mass.", "The remaining notes are on the crystal's structure and ground state.", "r²SCAN+rVV10 can choose the wrong magnetic order, or give one to a crystal that really has none."], "caution": "Some of these results are doubtful; see the notes after them.", "values": {"electron_mass_mₑ": 1.2, "electron_masses_by_direction_mₑ": {"at 15° from a": 0.64, "along b": 1.4, "at 15° from the normal to the ab plane": 2.9}, "electron_mass_within_layers_mₑ": 1.8, "electron_density_of_states_mass_mₑ": 1.2, "effective_density_of_conduction_states_at_300_K_per_cm3": 3.5e+19, "distance_to_the_next_conduction_band_of_its_spin_eV": 0.5, "hole_mass_mₑ": 2.5, "hole_masses_by_direction_mₑ": {"at 10° from the normal to the ab plane": 1.6, "along b": 2.0, "at 10° from a": 10}, "hole_mass_within_layers_mₑ": 1.8, "hole_density_of_states_mass_mₑ": 4.2, "effective_density_of_valence_states_at_300_K_per_cm3": 2.2e+20, "distance_to_the_next_valence_band_of_its_spin_eV": 0.08}, "structure": {"cell": {"a": 13.388, "b": 3.334, "c": 11.797, "beta": 124.88}, "sites": [["Ta", "4i", 0.1508, 0, 0.3947], ["V", "4i", 0.4491, 0, 0.8673], ["Se", "4i", 0.124, 0, 0.0247], ["Se", "4i", 0.23, 0, 0.6547], ["Se", "4i", 0.4759, 0, 0.2876]], "relaxed_in": "r²SCAN+rVV10", "starting_structure": "a calculated one from the Open Quantum Materials Database"}, "ground_state": {"method": "r²SCAN+rVV10", "program": "dft", "energy_above_hull_meV_per_atom": 196, "magnetic_order": "antiferromagnetic"}, "notes_on_the_results": {"notes": ["The gap of these bands, 0.17 eV, is well under HSE06's, 0.60, but HSE06 can overstate the gaps of such compounds, so either may be the nearer.", "The real crystal may be a metal, without these band edges.", "The magnetic cell is twice as large as the crystal's primitive cell. That folds the bands, so the next band can be the same one, brought from another wavevector.", "The remaining notes are on the crystal's structure and ground state.", "Another structure of this formula, one from OQMD in space group C2/m too but with its atoms arranged differently, lies 46 meV per atom below the crystal.", "In its magnetic order, a distortion strains the crystal by up to 0.2% and shifts atoms by up to 0.03 Å, which is averaged out in the structure that is given.", "The ground state's band edges weren't searched for again with spin–orbit coupling, so its gap with that may be too wide.", "Calculated moments can open a gap as narrow as this crystal's in one that is really a metal, as r²SCAN's do in TaSe₂, though a real gap may also be wider."]}, "run_times": {"this_property": ["r²SCAN+rVV10 single point with band energies, 6 runs (20 atoms, 96 k-points, spin-polarised): from 43 s (bands at 1 k-point) to 4.0 min (bands at 300 k-points) on 16 vCPUs (Intel Xeon), summing to 15 min.", "BoltzTraP2, band interpolation and Boltzmann transport (20 atoms, 8 bands, 586 irreducible k-points): 6 s on 4 vCPUs (AMD EPYC).", "Together these used 4.1 vCPU-hours."]}}